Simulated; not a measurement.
{"formula": "LaCo2In5", "space_group": "Immm", "property": "magnetic ground state among collinear orders", "method": {"name": "r²SCAN", "program": "dft", "known_error": "On metals of V to Ni other than oxides and halides in our tests, it told rightly whether a magnet has a net moment or is an antiferromagnet in 82 of 96, made strong magnets' net moments 14% too large on average, and gave moments to 13 of 22 that have no magnetic order. Its competing phases and elements may have used any of our builds. Put on one zero, their energies agreed within 0.13 meV per atom in nine of ten, but about one magnetic run in fifty ended in another state."}, "notes": ["The moments are spins alone, and a site's is that within a sphere whose radius is about 0.4 of its atom's shortest bond.", "r²SCAN puts the magnetic metals Cr, Fe and Co too low in energy beside many of their compounds, so one that has been made can seem unstable, most of all where that element is among its competing phases.", "Plain r²SCAN's moments in the antiferromagnetic metals that we tested were about right where the measured ones are large, but 1 to 2 μB too high where those are about 2 μB or less. Plain r²SCAN also gives moments, small or large, to many metals that have no magnetic order."], "caution": "Some of these results are doubtful; see the notes after them.", "structure": {"cell": {"a": 4.305, "b": 7.731, "c": 10.472}, "sites": [["La", "2a", 0, 0, 0], ["Co", "4j", 0.5, 0, 0.2563], ["In", "2d", 0.5, 0, 0.5], ["In", "8l", 0, 0.1947, 0.3423]], "relaxed_in": "r²SCAN", "starting_structure": "a guess, made by putting other elements into a structure that a learned potential had relaxed, and scaling its cell"}, "values": {"magnetic_order": "antiferromagnetic", "kind_of_order_is_decided_in_this_method": true, "net_moment_μB_per_formula_unit": 0.0, "site_moments_μB": {"Co": [1.33, -1.33]}, "list_of_orders": [{"order": "the ground state's order (spins opposed in all of the Co–Co pairs at 4.31 Å, half at 4.43 Å and none at 5.10 Å)", "energy_meV_per_magnetic_atom": -37}, {"order": "spins opposed in none of the Co–Co pairs at 4.31 Å, all at 4.43 Å and all at 5.10 Å", "energy_meV_per_magnetic_atom": -23}, {"order": "spins opposed in none of the Co–Co pairs at 4.31 Å, none at 4.43 Å and all at 5.10 Å", "energy_meV_per_magnetic_atom": -18.8}, {"order": "spins opposed in all of the Co–Co pairs at 4.31 Å, half at 4.43 Å and all at 5.10 Å", "energy_meV_per_magnetic_atom": -6.4}, {"order": "parallel spins", "energy_meV_per_magnetic_atom": 0}]}, "ground_state": {"method": "r²SCAN", "program": "dft", "energy_above_hull_meV_per_atom": 125}, "notes_on_the_results": {"notes": ["By their coarse meshes of k-points, the list's energies can be several meV off.", "Spins are opposed in all of the Co–Co pairs at 4.31 Å and in half at 4.43 Å. The spins form alternating (110) layers, 3.8 Å apart.", "This is the lowest state found from 17 collinear starts. The list's distances and energies, per Co, are from rougher runs with fewer k-points, on one structure close to the final one. With the two compared states relaxed and with the full k-points, this state lies 28 meV per Co below parallel spins. The list leaves out further states, from +26 up."]}}